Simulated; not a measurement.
{"formula": "Nd6PuO12", "space_group": "R-3", "property": "effective masses", "method": {"name": "r²SCAN without spin–orbit coupling or phonons, as the bare bands' conductivity masses, averaged over each edge's carriers at 300 K", "program": "Our DFT code and BoltzTraP2 26.3.1"}, "notes": ["A carrier's mass is the harmonic mean over directions.", "The distance to the next band is the least at one k-point, among the states within 0.1 eV of the edge.", "The masses are averaged over magnetic domains.", "A density-of-states mass is that of one band with both spins which would hold as many carriers.", "Real 4f levels, which are left out, can lie within the gap, and then take the place of a band edge.", "The moments are held in their order, which a real crystal may have lost at 300 K. Another order, even of nearly the same energy, can halve or double a heavy mass.", "Values are capped at 50 mₑ. A heavier mass is only rough, and the interpolation's noise can make it far too light.", "In reality an actinide's 5f bands are much changed by spin–orbit coupling and by correlation, which are left out, so the figures for any edge that is made of them are only a rough guide.", "Coordinates of k are in the reciprocal axes of the conventional cell.", "The remaining notes are on the crystal's structure and ground state.", "Nd is calculated as trivalent, with its 4f electrons held in the core, so their moment and levels are left out. Its PAW file is pslibrary's, regenerated with an added f projector that was set by agreement with VASP.", "A partly filled 5f shell has several states in r²SCAN, and a calculation can end in one that is up to 0.1 eV per atom above the lowest, with another gap and another ranking of the magnetic orders.", "r²SCAN puts the filled 5f levels of plutonium too high and the empty ones too low, so the real gap may be much wider than r²SCAN's, as it was by 1.5 to 2 eV in our tests of three dioxides.", "With spin–orbit coupling a gap in r²SCAN is usually too narrow, so it needn't be nearer the real one than the gap without.", "The ground state's values with spin–orbit coupling are our DFT code's without it, plus the changes that VASP finds in r²SCAN, since our DFT code can't add it with our PAW files that hold 4f electrons in the core.", "r²SCAN can choose the wrong magnetic order, or give one to a crystal that really has none."], "caution": "Some of these results are doubtful; see the notes after them.", "structure": {"cell": {"a": 10.28, "c": 9.793}, "sites": [["Nd", "18f", 0.0433, 0.2547, 0.6435], ["Pu", "3a", 0, 0, 0], ["O", "18f", 0.0353, 0.2245, 0.4018], ["O", "18f", 0.0417, 0.1914, 0.8917]], "relaxed_in": "r²SCAN", "starting_structure": "a calculated one from the Alexandria database"}, "values": {"electron_mass_mₑ": "over 50", "electron_density_of_states_mass_mₑ": 16, "effective_density_of_conduction_states_at_300_K_per_cm3": 1.7e+21, "conduction_bottom_at": "zone-boundary point k = (0.5, 0.5, 0)", "distance_to_the_next_conduction_band_of_its_spin_eV": 0.0, "distance_to_the_conduction_bottom_of_the_other_spin_eV": 0.61, "hole_mass_mₑ": 25, "hole_masses_by_direction_mₑ": {"in the ab plane": 37, "along c": 15}, "hole_density_of_states_mass_mₑ": 9.5, "effective_density_of_valence_states_at_300_K_per_cm3": 7.4e+20, "valence_top_at": "zone-boundary point k = (0.5, 0, 0.5)", "distance_to_the_next_valence_band_of_its_spin_eV": 0.52, "distance_to_the_valence_top_of_the_other_spin_eV": 0.61}, "ground_state": {"method": "r²SCAN", "program": "our DFT code", "energy_above_hull_meV_per_atom": 0, "magnetic_order_without_4f_moments": "ferromagnetic", "kind_of_order_is_decided_in_this_method": false}, "notes_on_the_results": {"notes": ["Electrons, whose edge lies at the zone-boundary point k = (0.5, 0.5, 0): 72 mₑ in all directions. Their density-of-states mass, that of one band with both spins which would hold as many carriers as all their valleys do, is 16.4 mₑ. At the edge's own wavevector, the next band of its spin lies 0.04 eV higher. Among the states within 0.1 eV of the edge, that vertical distance falls to zero. The other spin's edge lies about 0.61 eV higher.", "HSE06 puts the conduction bottom at zone-boundary point k = (0, 1, 0.5), so the electrons' masses may differ from these.", "HSE06 puts the valence top at zone-boundary point k = (0, 1, 0.5), so the holes' masses may differ from these.", "The gap of these bands, 0.99 eV, is well under HSE06's, 2.71, so their edges may be other states than the real ones, or have other shapes.", "The remaining notes are on the crystal's structure and ground state.", "The ground state's moments on plutonium are the spins alone, without the orbital moments that spin–orbit coupling brings. The real moments on plutonium, and their order, may be quite different, or they may vanish.", "The magnetic order is undecided, since the lowest states are too close to rank with confidence.", "A distortion to a lower symmetry strains the crystal by up to 0.2% and shifts atoms by up to 0.02 Å, which is averaged out in the structure that is given.", "The ground state's band edges weren't searched for again with spin–orbit coupling, so its gap with that may be too wide."], "on_the_method": {"known_error": "We have no test on magnets or on bands as narrow as its electrons' and holes', whose masses depend strongly on the functional, and whose real carriers often hop as small polarons."}}, "run_times": {"this_property": ["Our DFT code, r²SCAN single point with band energies, 4 runs (19 atoms, 144 k-points, spin-polarised): from 2.1 min (bands at 81 k-points) to 3.8 min (bands at 320 k-points) on 16 vCPUs (Intel Xeon), summing to 11 min.", "BoltzTraP2, band interpolation and Boltzmann transport (19 atoms, 4 bands, 142 irreducible k-points): 3 s on 4 vCPUs (AMD EPYC).", "Together these used 3.0 vCPU-hours."]}}